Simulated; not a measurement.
{"formula": "Fr2RaAm2O7", "space_group": "I4/mmm", "property": "magnetic ordering temperature, exchange couplings and magnons", "method": {"name": "r²SCAN linear response, with a classical Monte Carlo", "program": "The DFT code and UppASD 6.0.2", "known_error": "Our tests had too few crystals with such spins to give its error."}, "notes": ["The spins are turned slightly, with all the electrons free to relax, and the energy is mapped on E = −Σ J e·e over pairs of unit vectors, so a positive J favours parallel spins.", "The response is on a k-mesh of 60 points, with 252 empty bands and a smearing of 0.05 eV.", "The Curie–Weiss temperature is much rougher than an ordering temperature, and can have the wrong sign where couplings compete.", "With the same couplings, quantum spins S would have mean-field and Curie–Weiss temperatures (S + 1)/S times as large as these classical ones.", "An element's sites are numbered as they come in the structure.", "The remaining notes are on the crystal's structure and ground state.", "Nearly all the compounds of Am, Fr and Ra from which the hull is built are copies of like elements' compounds, so a missing competing phase is likelier than usual.", "A partly filled 5f shell has several states in r²SCAN, and a calculation can end in one that is up to 0.1 eV per atom above the lowest, with another gap and another ranking of the magnetic orders. In our tests against measurement, r²SCAN bound trivalent americium too weakly, by about 0.8 eV for each Am atom, and tetravalent by 0.4. So it can make americium divalent where it really isn't.", "The ground state's moments on americium are the spins alone, without the orbital moments that spin–orbit coupling brings. In trivalent americium, the usual kind, the orbital moment cancels the spin, so americium may really have no moment.", "r²SCAN puts the filled 5f levels of americium too high and the empty ones too low, so the real gap may be much wider than r²SCAN's, as it was by 1.5 to 2 eV in our tests of three dioxides.", "With spin–orbit coupling a gap in r²SCAN is usually too narrow, so it needn't be nearer the real one than the gap without.", "r²SCAN can choose the wrong magnetic order, or give one to a crystal that really has none."], "caution": "Some of these results are doubtful; see the notes after them.", "values": {"neel_temperature_K": null}, "structure": {"cell": {"a": 4.387, "c": 24.188}, "sites": [["Fr", "4e", 0, 0, 0.1907], ["Ra", "2a", 0, 0, 0], ["Am", "4e", 0, 0, 0.4106], ["O", "2b", 0, 0, 0.5], ["O", "4e", 0, 0, 0.3297], ["O", "8g", 0, 0.5, 0.0839]], "relaxed_in": "r²SCAN", "starting_structure": "a guess, made by putting other elements into another crystal's structure, with its cell estimated from like compounds, by learned potentials and a fit to DFT's volumes"}, "ground_state": {"method": "r²SCAN", "program": "dft", "energy_above_hull_meV_per_atom": 0, "magnetic_order": "antiferromagnetic"}, "notes_on_the_results": {"notes": ["Because of the f moments of Am, none of the figures below is given as a value.", "In this calculation it is an insulator. Its spins are Am 4.13 μB, with what they induce around them. The moment on O2 (0.17 μB) counts as induced, and not as a spin. Spin–orbit coupling is left out, and the functional describes the f moments of Am badly, so what follows may be far from the truth.", "The chief couplings in meV, each with the first atom's number of such neighbours and how their spins lie: Am–Am −33.3 (1 at 4.33 Å, opposed), −5.4 (4 at 4.39 Å, opposed), −0.41 (4 at 6.16 Å, parallel), +0.8 (4 at 6.20 Å, parallel), +0.05 (4 at 8.36 Å, half opposed).", "All of one atom's couplings add up to: Am +55.2 meV. In such a sum each counts as positive where it favours this order. The model fades them out between 7 and 14 Å, and each sum is of the faded ones, though the chief couplings are given whole. In the model, parallel spins lie 55 meV per spin above this order, with the structure held.", "In the model this order is stable against every small turn, so no spiral, canting or other order lies lower.", "In a classical Monte Carlo (UppASD) it orders at 67 K, against 214 K in mean field. In one direction its order has next to no stiffness, since its layers or chains are hardly coupled or since couplings cancel, and a lone layer or chain of such spins never quite orders. So the Monte Carlo's figure is only an estimate: the temperature at which the order spreads across the finite sample that was simulated, or across one of its layers. Whether and where the real crystal orders would depend on its anisotropy and on quantum fluctuations, which are left out. The Curie–Weiss temperature is −212 K for these classical spins.", "Magnons, by UppASD's linear spin-wave theory without anisotropy: their band is 24 meV wide, and long waves travel at 7.9 km/s in the fastest direction and 0.57 in the slowest.", "The remaining notes are on the crystal's structure and ground state.", "The ground state's band edges weren't searched for again with spin–orbit coupling, so its gap with that may be too wide."]}, "run_times": {"this_property": ["r²SCAN single point (24 atoms, 36 k-points, spin-polarised, light settings): 88 s on 4 vCPUs (Intel Xeon).", "r²SCAN single point with exchange couplings (24 atoms, 60 k-points, spin-polarised): 5.6 min on 32 vCPUs (Intel Xeon).", "UppASD, classical Heisenberg Monte Carlo temperature scan with the model's ground state and spin waves (4 spins and 226 couplings per cell, supercells of some thousands of spins): 39 s on 16 vCPUs (AMD EPYC).", "Together these used 3.3 vCPU-hours."]}}